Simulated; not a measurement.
{"formula": "Fr2EuAgF6", "space_group": "Fm-3m", "property": "orbital make-up of the electronic states", "method": {"name": "r²SCAN, with Löwdin's projections of the states", "program": "our DFT code", "known_error": "In our tests on 61 crystals, our DFT code and VASP agreed within 0.05 eV on a centre and 1 point on a share nine times in ten, but another choice of orbitals often changes a share by 10 to 60% of itself, and typically moves a centre by 0.1 eV, or by 0.3 for an early metal's d and 0.7 for a metal's p."}, "notes": ["Our DFT code projects the states on free atoms' orbitals, made orthogonal by Löwdin's method, and our own script averages over energy, so counts and shares are approximate.", "A shell's centre is the mean energy of the middle 80% of its filled states, over all its element's atoms, and its marks are the means around their 10% and 90% points. Its count includes its share of the bonds, so a formally empty shell has one too.", "What a shell has below the lowest energy that is counted, as in the 2s bands of N, O and F, is left out, so its count can be short.", "Energies are from the valence-band top, and states are counted down to −12 eV. A shell may have gaps between its marks, so its centre is a mean and needn't be a level. Weight in a distant band can pull a mark far out, and the centre too.", "The shares of the highest filled and the lowest empty state are means over any states that are degenerate with them. Those within 0.3 eV can differ, since a flatter band nearby can outweigh that state.", "The rest of the states lies in shells that aren't named, such as most elements' outer s, or in no orbital, as between the atoms. Most metals' empty p shells aren't projected on, so their neighbours' counts and shares take in part of that weight.", "The d shell of Eu is wide enough to take in part of the neighbours' states, so its weight in the filled states can be too high.", "These states are calculated without spin–orbit coupling, which would split Eu 4f.", "The remaining notes are on the crystal's structure and ground state.", "Nearly all the compounds of Fr from which the hull is built are copies of like elements' compounds, so a missing competing phase is likelier than usual.", "r²SCAN puts Eu's filled 4f levels too high, which narrows the gap of a compound of divalent Eu or closes it, and its volume can be 5% too small. It also binds trivalent Eu too weakly, by about 0.6 eV for each Eu atom beyond its usual error, in our test against measurement.", "Beside the open 4f shell of trivalent Ce, Eu or Yb, the gap in r²SCAN usually opens at the 4f levels, and was 4 to 8 times too narrow in our tests on five oxides.", "r²SCAN can choose the wrong magnetic order, or give one to a crystal that really has none."], "caution": "The crystal's structure or ground state is in some doubt; see the notes after the results.", "structure": {"cell": {"a": 9.35}, "sites": [["Fr", "8c", 0.25, 0.25, 0.25], ["Ag", "4a", 0, 0, 0], ["Eu", "4b", 0.5, 0.5, 0.5], ["F", "24e", 0.2608, 0, 0]], "relaxed_in": "r²SCAN", "starting_structure": "a guess, made by putting other elements into another crystal's structure, with its cell estimated from like compounds, by learned potentials and a fit to DFT's volumes"}, "values": {"filled_shells": {"Ag 4d": {"electrons_per_atom": 9.9, "centre_eV": -0.97, "lower_mark_eV": -2.8, "upper_mark_eV": -0.3}, "Eu 5d": {"electrons_per_atom": 1.0, "centre_eV": -4.37, "lower_mark_eV": -6.3, "upper_mark_eV": -3.1}, "Eu 4f": {"electrons_per_atom": 6.2, "centre_eV": -1.07, "lower_mark_eV": -2.3, "upper_mark_eV": -0.5}, "F 2p": {"electrons_per_atom": 5.7, "centre_eV": -3.48, "lower_mark_eV": -4.6, "upper_mark_eV": -2.7}}, "shares_within_0.3_eV_of_the_valence_band_top_percent": {"Ag 4d": 65, "F 2p": 20, "Eu 4f": 13, "the rest": 2}, "shares_within_0.3_eV_of_the_conduction_band_bottom_percent": {"Eu 4f": 84, "F 2p": 9, "Ag 4d": 6, "the rest": 1}, "shares_of_the_highest_filled_state_percent": {"Ag 4d": 58, "F 2p": 25, "Eu 4f": 16, "the rest": 1}, "shares_of_the_lowest_empty_state_percent": {"Eu 4f": 93, "F 2p": 6, "the rest": 1}}, "ground_state": {"method": "r²SCAN", "program": "our DFT code", "energy_above_hull_meV_per_atom": 0, "magnetic_order": "antiferromagnetic", "kind_of_order_is_decided_in_this_method": false}, "notes_on_the_results": {"notes": ["The remaining notes are on the crystal's structure and ground state.", "Its Eu has a moment of about 6 μB, which marks it as trivalent, or nearly so. The real trivalent ion has no moment in its ground state, since its orbital moment, which is left out here, cancels its spin. r²SCAN also puts its one empty majority-spin 4f level at or just above the Fermi level, which closes any real gap or makes it far too narrow.", "The magnetic order is undecided, since the lowest states are too close to rank with confidence.", "A distortion to a lower symmetry strains the crystal by up to 0.4% and shifts atoms by up to 0.03 Å, which is averaged out in the structure that is given."]}, "run_times": {"this_property": ["Our DFT code, r²SCAN single point with density of states (20 atoms, 75 k-points, 486-point k-mesh for the density of states, spin-polarised): 46 s on 16 vCPUs (AMD EPYC)."]}}